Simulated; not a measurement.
{"formula": "BaSrCuS3", "space_group": "Cmcm", "property": "relaxed structure and formation energy", "method": {"name": "r²SCAN+rVV10", "program": "dft"}, "notes": ["A learned potential took the relaxation's first steps, and DFT finished it. No distortion of lower symmetry was looked for, except any that an order of spins or orbitals brings, so the crystal may be unstable against one.", "The hull is built from a list of measured and predicted phases of these elements, in the same method. Most of those were relaxed by a learned potential and then loosely by DFT, which in a few left the potential's cell as it was.", "In our tests the cohesive energies of 22 transition metals missed by 0.4 eV per atom on average, and a compound carries its elements' errors in proportion.", "The states at the Fermi level are averaged over about 0.1 eV.", "A label such as S1 counts that element's sites, in the structure's order.", "The formation energy is relative to bcc Ba, fcc Sr (ferromagnetic in r²SCAN+rVV10, unlike the real metal; the moments lower that metal by about 8 meV per Sr atom), fcc Cu and orthorhombic S₈.", "Our list of phases has no other structure of this formula, so none was compared."], "caution": "Some of these results are doubtful; see the notes after them.", "structure": {"cell": {"a": 4.152, "b": 12.881, "c": 11.277}, "sites": [["Ba", "4c", 0, 0.2571, 0.25], ["Sr", "4a", 0, 0, 0], ["Cu", "4c", 0, 0.5376, 0.25], ["S", "4c", 0, 0.9495, 0.25], ["S", "8f", 0, 0.3551, 0.5846]], "relaxed_in": "r²SCAN+rVV10", "before_relaxation": {"source": "a calculated one from the Alexandria database", "space_group": "Cmcm", "cell": {"a": 4.169, "b": 13.24, "c": 11.393}, "sites": [["Ba", "4c", 0, 0.2543, 0.25], ["Sr", "4a", 0, 0, 0], ["Cu", "4c", 0, 0.5337, 0.25], ["S", "4c", 0, 0.9444, 0.25], ["S", "8f", 0, 0.3589, 0.5872]]}}, "values": {"formation_energy_eV_per_atom": -1.648, "energy_above_hull_meV_per_atom": 108, "cohesive_energy_eV_per_atom": 4.57, "band_gap_eV": 0.0, "states_at_fermi_level_per_eV_per_atom": 0.62, "unenhanced_sommerfeld_coefficient_mJ_per_K2_per_mol_of_atoms": 1.46, "density_g_per_cm3": 4.24, "volume_Å3_per_atom": 25.13, "magnetic_order": "antiferromagnetic", "kind_of_order_is_decided_in_this_method": true, "net_moment_μB_per_formula_unit": 0.0, "dimensions_of_bonding": 3, "is_polar": false, "nearest_neighbours_Å": {"Cu–S": 2.32, "Sr–S": 2.89, "Ba–S": 3.14}, "neighbours": {"Ba": "9 S (6 at 3.14 to 3.23 and 3 at 3.96 to 3.98 Å) and 3 Cu (2 at 3.51 and 1 at 3.61 Å)", "Sr": "6 S (2 at 2.89 and 4 at 2.95 Å) [SrS₆ octahedron, angles 80 to 100°]", "Cu": "4 S (2 at 2.32 and 2 at 2.37 Å) [CuS₄ tetrahedron, angles 107 to 123°]", "S1": "2 Cu at 2.37 Å (123° apart), 2 Sr at 2.89 Å and 2 Ba at 3.23 Å", "S2": "1 Cu at 2.32 Å, 2 Sr at 2.95 Å and 3 Ba (2 at 3.14 and 1 at 3.98 Å)"}, "shortest_distances_of_other_pairs_Å": {"Sr–Cu": 3.53}, "lowest_mixture_of_other_formulas": [{"formula": "BaCuS2", "space_group": "P4/nmm", "share_of_atoms": 0.667, "formation_energy_eV_per_atom": -1.389, "structure_is_from": "the Materials Project"}, {"formula": "SrS", "space_group": "Fm-3m", "share_of_atoms": 0.333, "formation_energy_eV_per_atom": -2.489, "structure_is_from": "the Materials Project"}], "energy_above_that_mixture_meV_per_atom": 108}, "notes_on_the_results": {"notes": ["Through its 9 S, Ba shares faces with 2 Ba, 2 Sr and 2 Cu, edges with 4 Ba, 4 Sr and 1 Cu, and corners with 4 Ba, 4 Sr and 4 Cu. Through its 6 S, Sr shares faces with 2 Ba, edges with 4 Ba, 2 Sr and 4 Cu, and corners with 4 Ba and 2 Sr (Sr–S–Sr 154°). Through its 4 S, Cu shares faces with 2 Ba, edges with 1 Ba and 4 Sr, and corners with 4 Ba and 2 Cu (Cu–S–Cu 123°).", "DFT often gives a metal weak moments that the real one lacks, so this one's may not be real."], "on_the_method": {"known_error": "On compounds with a large volume per atom in our tests, it missed measured formation enthalpies by 0.06 eV per atom and volumes by 1.7% on average. Its competing phases and elements may have used any of our builds. Put on one zero, their energies agreed within 0.13 meV per atom in nine of ten, but about one magnetic run in fifty ended in another state."}}, "run_times": {"relaxation_and_ground_state": ["The learned potential PET-MAD, first guess at the structure, which DFT may not use (12 atoms): 13 s on 4 vCPUs (Intel Xeon).", "r²SCAN+rVV10 single point, 2 runs (12 atoms): 14 s (108 k-points, light settings) and 21 s (40 k-points, spin-polarised) on 4 vCPUs (AMD EPYC).", "r²SCAN+rVV10 single point, 14 runs (spin-polarised): from 9 s (12 atoms, 108 k-points, light settings) to 28 s (12 atoms, 288 k-points) on 16 vCPUs (AMD EPYC), summing to 4.1 min.", "r²SCAN+rVV10 relaxation, 2 runs (12 atoms, 144 k-points, spin-polarised): 20 s (5 steps) and 45 s (7 steps) on 16 vCPUs (AMD EPYC).", "r²SCAN+rVV10 single point with band energies (12 atoms, 288 k-points, bands at 160 k-points, spin-polarised): 78 s on 16 vCPUs (AMD EPYC).", "Together these used 1.8 vCPU-hours."]}}